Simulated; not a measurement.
{"formula": "ZnInAlO4", "space_group": "Cmcm", "property": "point defect", "of": {"defect": "In on Al's site"}, "method": {"name": "r²SCAN supercell at one k-point, searched from several starting structures in PBEsol, relaxed in VASP, given its energies by single points in our DFT code, corrected for its size, and set against HSE06's band edges", "program": "VASP 6.6.1 for the supercells' structures, with our DFT code for their energies, our DFT code for the band edges and the permittivity, and pydefect 0.10.1 for the correction", "known_error": "This sort of defect wasn't checked systematically, but donors' levels deeper than 0.1 eV were 0.4 eV from measured ones on average, and anion vacancies' 0.6 eV; formation energies were 0.5 eV off for Schottky and Frenkel pairs, nearly all in halides, and a like calculation of neutral oxygen vacancies was 0.8 eV off. All those tests but the oxygen vacancies' had VASP's energies for the supercells, and not our DFT code's. The cells weren't relaxed again in our DFT code, which would usually change the energies only slightly."}, "notes": ["Charges from +2 to −2 were calculated, in a supercell of 84 atoms whose images lie 9.7 Å apart. There, at one mean-value k-point, away from Γ, VASP relaxed 17 defect structures with PBEsol, and then, with r²SCAN, the best at each charge that the defect held. A relaxation stops, often at its first step in the second functional, once it is predicted to gain under 4 meV more in the first or 8 meV in the second, and that gain is counted. One that runs out of steps may have up to 50 meV left. The size correction (after Kumagai and Oba) uses a static permittivity of 8.0 to 18.5 by axis.", "An electron that might trap itself beside it wasn't sought. Only the nearest neighbours are listed, so longer bonds may be left out. HSE06 often makes so wide a gap too narrow, by a few tenths of an eV or, in the widest, by over 2 eV, so levels may lie further from one edge or both than is given, and one just inside the true gap may be missed. The edges' error also passes into the formation energies of charged states, and of those with a shallow or localised carrier.", "The remaining notes are on the crystal's structure and ground state.", "The gap of an oxide of Zn, Cd, In or tetravalent Sn in r²SCAN is often half the real one."], "caution": "Some of these results are doubtful; see the notes after them.", "structure": {"cell": {"a": 5.771, "b": 8.797, "c": 6.348}, "sites": [["Zn", "4c", 0, 0.3353, 0.25], ["In", "4a", 0, 0, 0], ["Al", "4c", 0, 0.6494, 0.25], ["O", "8f", 0, 0.2409, 0.5213], ["O", "8g", 0.2355, 0.5143, 0.25]], "relaxed_in": "r²SCAN", "starting_structure": "a calculated one from the Alexandria database"}, "values": {"host_band_gap_eV": 3.33, "stable_charges": [0], "transition_levels": [], "formation_energy_with_fermi_level_at_valence_band_top_eV": {"0": 0.67}, "formation_energy_with_fermi_level_in_mid_gap_eV": 0.67, "growth_for_these_energies": {"favours_the_defect": "most", "chemical_potentials_from_elements_at_0_K_eV": {"In": 0.0, "Al": -3.88}, "in_equilibrium_with": ["the phases into which the crystal would decompose, in its place", "solid In₂O₃ from the Materials Project", "solid ZnO from the Materials Project", "solid ZnAl₂O₄ from the Materials Project"]}}, "ground_state": {"method": "r²SCAN", "program": "our DFT code", "energy_above_hull_meV_per_atom": 92, "magnetic_order": "none"}, "notes_on_the_results": {"notes": ["Aligned by the mean electrostatic potential, HSE06's valence-band top lies 0.87 eV below r²SCAN's, and its conduction-band bottom 0.22 eV above r²SCAN's, whose gap is 2.24 eV with the supercell's settings. Unless it is said below, a deep level stays put while those edges move, so its depth changes by that edge's shift.", "The formation energies and levels are from single points in our DFT code with r²SCAN, at the same k-point, on the structures that VASP relaxed: the perfect cell's and the defect's at charges of +2, +1 and 0, and also as the trapped hole distorts it. The elements' energies are our DFT code's too, as the chemical potentials are. The structures, the spins, the orbitals that decide which states count and the relaxation that follows a capture are VASP's. So are r²SCAN's own gap and band edges above, and the energy by which the perfect crystal traps a carrier, which therefore compares only roughly with the energies here.", "At a charge of 0, it has 4 O at 1.97 to 2.07 Å, where Al had 4 O at 1.74 to 1.81 Å. At a charge of +1 the defect has the localised hole. It is shared by two O, which close from 2.89 to 2.41 Å and hold 50% and 33% of its orbital.", "These energies put the crystal 92 meV per atom above its competing phases of other formulas, so it is taken as level with them, which narrows the chemical potentials' range or fixes them.", "The following capture's numbers are only for information, and aren't settled, since the energy of one of its two charges isn't. At a charge of +1 the defect can capture an electron from the conduction-band bottom, which frees 2.70 eV. The atoms then move, by 2.7 amu^½ Å in mass-weighted distance, and give 1.10 eV to phonons, so the emission peaks at 1.60 eV. Of that relaxation, 0.33 eV is the correction for the cell's size, mostly for the ions' polarisation beyond it. The motion and its forces are only those within the cell. By the forces that set off that motion, the phonons' mean energy is 52 meV, and so the Huang–Rhys factor is 21. That makes the band 0.56 eV wide at half its height in the cold, and 0.64 eV at 300 K. The two states' parabolas cross 0.58 eV up, which is the classical barrier to capture without light. Any error in HSE06's gap passes into these energies.", "A hole traps itself beside it by 0.66 eV, and in the perfect crystal by 0.55 eV, both by VASP, so the defect hardly binds it, and the energy and levels at a charge of +1 aren't counted.", "These numbers aren't settled, and are only for information. With the Fermi level at the valence-band top, the formation energy came out at 2.01 eV at a charge of +2 and 0.03 eV at +1. A localised carrier's energy is from an orbital of the distorted cell without it, and moves with its band edge from r²SCAN to HSE06. Counted from the valence-band top, the runs put the level (+1/0) at 0.64 eV.", "O₂ is taken as no richer than at 1000 K and 1 bar, and all else is at 0 K. No growth is in equilibrium with so unstable a crystal. Its own atoms' chemical potentials are on average 0.09 eV higher than those that are used, and one element's may be many times that, which would shift the formation energies, but not the levels. The supercell's shape and volume were held, and the strain around this In reaches its images, so the formation energies may be too high or too low."]}, "run_times": {"this_property": ["Our DFT code, r²SCAN single point, 6 runs: from 17 s (14 atoms, 60 k-points) to 96 s (84 atoms, 1 k-point, spin-polarised, charged cell) on 4 vCPUs (Intel Xeon), summing to 5.0 min.", "Our DFT code, HSE06 single point (14 atoms, 64 k-points): 25 s on 16 vCPUs (AMD EPYC).", "Our DFT code, r²SCAN single point with band energies, 2 runs (14 atoms, 180 k-points): 10 s (bands at 4 k-points) and 24 s (bands at 16 k-points) on 4 vCPUs (Intel Xeon).", "Our DFT code, r²SCAN DFPT Γ-point phonons, permittivity and Born charges with their ground state (14 atoms, 90 k-points, further k-points of its own for the field's response): 3.3 min on 4 vCPUs (Intel Xeon Platinum 8375C).", "pydefect, finite-size charge corrections, 21 runs: 2 to 5 s each on 4 vCPUs, summing to 55 s.", "Its runs, timed or not, include those on the perfect crystal, and any on an element, but not those behind its hull of competing phases."]}}